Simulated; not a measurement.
{"title": "SiH₄(g) → SiH₃* + H*, at two bonded surface atoms (bare Ga and bare As) on GaAs(111)A-2×2", "sort": "dissociative adsorption", "process": "epitaxy on GaAs from the vapour, or its doping, pretreatment or contamination", "equation": "SiH₄(g) → SiH₃* + H*", "surface": "GaAs(111)A-2×2: one Ga vacancy in each 2×2 unit. It is clean. The site is two bonded surface atoms (Ga and As), which are bare. In the equation, * marks a group on the surface.", "molecules": ["silane"], "series": [{"series": "dissociative adsorption, as the face changes (reaction: SiH₄(g) → SiH₃* + H*; crystal: GaAs; cover of the other sites: none)", "what_changes": "the face", "here": "(111)A-2×2, at two bonded surface atoms (bare Ga and bare As)"}, {"series": "dissociative adsorption, as the reaction changes (crystal: GaAs; face: (111)A-2×2; cover of the other sites: none; at two bonded surface atoms (bare Ga and bare As))", "what_changes": "the reaction", "here": "SiH₄(g) → SiH₃* + H*"}, {"series": "dissociative adsorption, as the crystal changes (reaction: SiH₄(g) → SiH₃* + H*; face: (111)A-2×2; cover of the other sites: none; site: two bonded surface atoms)", "what_changes": "the crystal", "here": "GaAs, at two bonded surface atoms (bare Ga and bare As)"}], "method": {"slab": "The slab has 8 atomic layers, and was built at the bulk's r²SCAN+rVV10 lattice constants. Its lowest two layers are held, as is the underside's ending of H on three dangling bonds in four. The top's reconstruction and cover were chosen, and weren't tested against others. For this record DFT relaxed all but the 33 held atoms of the slab's 102 (Ga₄₅As₄₈H₉), in a periodic cell of 13.83 by 13.83 Å at 60° (1.66 nm²) that is 30 Å high.", "dft": "Plane-wave PAW DFT in our DFT code, with a cutoff of 510 eV (around which the plane waves fade out), a 2×2 mesh of k-points shifted from Γ by 0.5 and 0.5 of a step, Gaussian smearing of 0.02 eV and a dipole correction. Each gas is one molecule in a box, at the same cutoff. Structures were converged on r²SCAN+rVV10's own forces, to 0.03 eV/Å unless a doubt says otherwise, by our optimiser, in which a learned potential only chooses the next point. Each energy is then a single point with a search for lower electronic states, magnetic ones included. The values in HSE06-D3(BJ), rev-vdW-DF2, RPBE and ωB97M-V are such single points on r²SCAN+rVV10's structures, and not those methods' own minima or saddles. RPBE has no dispersion term, so can put a state that dispersion binds, as it does a large adsorbed molecule, far too high.", "search": "Paths were searched with the potential PET-MAD (PET-MAD-S 1.6, learned from r²SCAN without spin), with D3(BJ) added. From 2 choices of reacting atoms it relaxed 99 poses with the bonds half made, tried to climb from 12 of them to saddles, and drove the bonds from 10 other starts, and found 18 paths, repeats included. The choices were of these sorts: SiH₃ goes to the Ga atom and H to the As atom; SiH₃ goes to the As atom and H to the Ga atom. 3 of the lowest paths were then tried in DFT. The record gives one that runs downhill from the gas if there is one, and otherwise the lowest, preferring those without side reactions. Each saddle has a negative curvature in DFT, and was followed down on both sides. A lower path, or another reaction altogether, may exist. Any barrier between the gas and the path's start wasn't searched for in DFT.", "zero_point_terms": "They are harmonic, from the vibrations of 11 atoms at and around the reacting bonds, with all the others held. Each is for r²SCAN+rVV10's own states, and needn't suit a method whose value is between others.", "warnings": "The optimiser's points go through the program's interface for dynamics, which can warn of a trajectory's energy whenever the search jumps to an unrelated structure. A real change of electronic state at a given structure shows against its single point, and is then listed as a doubt."}, "known_errors": ["This sort of step missed our check against measurements. Against 3 measured activation energies of hydrides' and HCl's sticking on Si(001) and Ge(001), with zero-point terms added and the lowest of our mechanisms for each, r²SCAN+rVV10 was off by 0.33 eV on average (98% of their mean size), and too low in each. On the same structures the error was 0.26 eV (77%) in HSE06-D3(BJ), 0.21 eV (62%) in rev-vdW-DF2, 0.19 eV (57%) in RPBE. An apparent activation energy of sticking is only a rough measure of the saddle's energy from the gas.", "In 94 random steps of this kind, a second search with two to four times the tries found a path more than 0.1 eV lower, or one with no barrier, in 6, where barriers averaged 1.0 eV. Six slower ones hadn't ended, and neither search can find a mechanism that wasn't among its routes.", "On our structures, mostly of non-metals, VASP's single points repeated 133 of r²SCAN+rVV10's barriers to 0.008 eV on average (1% of their mean size), and 159 reaction energies to 0.012 eV (1%). A finer k-mesh moved such values by under 0.01 eV on average (under 1%), and by 0.17 eV at most.", "Energies are electronic ones, extrapolated to no smearing, with no zero-point, thermal or entropy terms and no spin–orbit coupling. They hold for this slab and coverage, and the slab's size wasn't varied for this case."], "doubts": ["Some of these results are doubtful; see the notes after them."], "reacting_bonds": {"site_and_mechanism": "SiH₃ goes to the As atom and H to the Ga atom", "bonds_to_form": ["Si103–As13", "H104–Ga4"], "bonds_to_break": ["Si103–H104"]}, "outcome": "One saddle was found on the path.", "values": [{"quantity": "barrier", "definition": "The energy of the saddle less that of the adsorbed complex. The path itself starts 0.89 eV above the latter, and no barrier between those two was calculated.", "eV": {"r²SCAN+rVV10": 0.93, "HSE06-D3(BJ)": 0.92, "rev-vdW-DF2": 1.11, "RPBE": 1.27, "ωB97M-V": 1.12}, "agreement": "The slab's 4 methods with dispersion span 0.20 eV, or 22% of r²SCAN+rVV10's value.", "zero_point_term_to_add_eV": {"r²SCAN+rVV10": -0.02}}, {"quantity": "saddle's energy from the gas", "definition": "The energy of the saddle less that of the reactants apart. It's negative where the saddle lies below the gas's level.", "eV": {"r²SCAN+rVV10": 0.7, "HSE06-D3(BJ)": 0.59, "rev-vdW-DF2": 0.91, "RPBE": 1.4, "ωB97M-V": 0.85}, "agreement": "The slab's 4 methods with dispersion agree on the sign, and span 0.32 eV, or 46% of r²SCAN+rVV10's value. RPBE, without dispersion, has the same sign as r²SCAN+rVV10.", "zero_point_term_to_add_eV": {"r²SCAN+rVV10": 0.01}}, {"quantity": "reverse barrier", "definition": "The energy of the saddle less that of the path's end.", "eV": {"r²SCAN+rVV10": 0.67, "HSE06-D3(BJ)": 0.71, "rev-vdW-DF2": 0.67, "RPBE": 0.67, "ωB97M-V": 0.83}, "agreement": "The slab's 4 methods with dispersion span 0.16 eV, or 24% of r²SCAN+rVV10's value.", "zero_point_term_to_add_eV": {"r²SCAN+rVV10": -0.02}}, {"quantity": "largest rise", "definition": "Each method's own largest rise from one state to a later one, between the reactants and the products, among the states that it calculated. In r²SCAN+rVV10 it's from the adsorbed complex to the saddle.", "eV": {"r²SCAN+rVV10": 0.93, "HSE06-D3(BJ)": 0.92, "rev-vdW-DF2": 1.11, "RPBE": 1.4, "ωB97M-V": 1.12}, "agreement": "The slab's 4 methods with dispersion span 0.20 eV, or 22% of r²SCAN+rVV10's value.", "zero_point_term_to_add_eV": {"r²SCAN+rVV10": -0.02}}, {"quantity": "adsorption energy", "definition": "The energy of the adsorbed complex less that of the reactants apart. It's negative where the gas binds, before it reacts. Only places near the reacting sites were searched.", "eV": {"r²SCAN+rVV10": -0.23, "HSE06-D3(BJ)": -0.33, "rev-vdW-DF2": -0.19, "RPBE": 0.13, "ωB97M-V": -0.27}, "agreement": "The slab's 4 methods with dispersion agree on the sign, and span 0.14 eV, or 61% of r²SCAN+rVV10's value. RPBE, without dispersion, has the opposite sign to r²SCAN+rVV10.", "zero_point_term_to_add_eV": {"r²SCAN+rVV10": 0.03}}, {"quantity": "reaction energy", "definition": "The energy of the path's end less that of the reactants apart. It's negative where the step releases energy. The product is the minimum in which this path ends, and may not be the lowest.", "eV": {"r²SCAN+rVV10": 0.03, "HSE06-D3(BJ)": -0.12, "rev-vdW-DF2": 0.24, "RPBE": 0.73, "ωB97M-V": 0.02}, "agreement": "The slab's 4 methods with dispersion disagree on the sign, and span 0.36 eV.", "zero_point_term_to_add_eV": {"r²SCAN+rVV10": 0.04}}, {"quantity": "reaction energy to the lowest product found", "definition": "The same equation's energy, to the lowest product of a separate search over sites and conformers, which a learned potential proposed and DFT relaxed. No path to that product was calculated. This case's series take this value. Its route or site, before it relaxed: SiH₃ goes to the Ga atom and H to the As atom. In it Ga4 is bonded to Si103, As17, As13 and As14; As13 is bonded to H104, Ga3, Ga25 and Ga4; Si103 is bonded to H106, H107, H105 and Ga4; H104 is bonded to As13.", "eV": {"r²SCAN+rVV10": -0.13, "HSE06-D3(BJ)": -0.25, "rev-vdW-DF2": 0.06, "RPBE": 0.34, "ωB97M-V": -0.09}, "agreement": "The slab's 4 methods with dispersion disagree on the sign, and span 0.31 eV, or 238% of r²SCAN+rVV10's value. RPBE, without dispersion, has the opposite sign to r²SCAN+rVV10."}], "rate_constants": {"about": "log₁₀ of rates in s⁻¹ over one saddle at one site, by harmonic transition-state theory. Each takes its method's energies, and r²SCAN+rVV10's quantum vibrations of the atoms that the zero-point terms cover, with those under 50 cm⁻¹ raised to that. The spread is that of the methods with dispersion. It isn't the whole error, since tunnelling, other paths, anharmonic motion and the other atoms' entropy are left out. None is given where a barrier is too low for the theory, or from a molecule that the method binds by under 3kT. They haven't been checked against measurements, and aren't rates of growth or etching.", "tables": [{"of": "From the gas over the saddle. It's for a free site and an ideal gas at 1 Torr, and holds while adsorbed molecules mostly desorb again. None is given where they would mostly fill the site.", "rates": [{"celsius": 400, "log10_per_second": {"r²SCAN+rVV10": -3.6, "HSE06-D3(BJ)": -2.7, "rev-vdW-DF2": -5.1, "RPBE": -8.8, "ωB97M-V": -4.7}, "spread_in_decades": 2.4}, {"celsius": 550, "log10_per_second": {"r²SCAN+rVV10": -2.5, "HSE06-D3(BJ)": -1.8, "rev-vdW-DF2": -3.8, "RPBE": -6.8, "ωB97M-V": -3.4}, "spread_in_decades": 2.0}, {"celsius": 700, "log10_per_second": {"r²SCAN+rVV10": -1.7, "HSE06-D3(BJ)": -1.2, "rev-vdW-DF2": -2.8, "RPBE": -5.4, "ωB97M-V": -2.5}, "spread_in_decades": 1.6}]}, {"of": "From the adsorbed complex over the saddle. The molecule can desorb instead, so this doesn't rank gases by how readily they react.", "rates": [{"celsius": 400, "log10_per_second": {"r²SCAN+rVV10": 3.8, "HSE06-D3(BJ)": 3.9, "rev-vdW-DF2": null, "RPBE": null, "ωB97M-V": 2.4}}, {"celsius": 550, "log10_per_second": {"r²SCAN+rVV10": null, "HSE06-D3(BJ)": 5.1, "rev-vdW-DF2": null, "RPBE": null, "ωB97M-V": 3.9}}, {"celsius": 700, "log10_per_second": {"r²SCAN+rVV10": null, "HSE06-D3(BJ)": 5.9, "rev-vdW-DF2": null, "RPBE": null, "ωB97M-V": null}}]}, {"of": "Backwards from the path's end over the saddle.", "rates": [{"celsius": 400, "log10_per_second": {"r²SCAN+rVV10": 7.4, "HSE06-D3(BJ)": 7.2, "rev-vdW-DF2": 7.4, "RPBE": 7.4, "ωB97M-V": 6.2}, "spread_in_decades": 1.2}, {"celsius": 550, "log10_per_second": {"r²SCAN+rVV10": 8.3, "HSE06-D3(BJ)": 8.1, "rev-vdW-DF2": 8.3, "RPBE": 8.3, "ωB97M-V": 7.3}, "spread_in_decades": 1.0}, {"celsius": 700, "log10_per_second": {"r²SCAN+rVV10": 8.9, "HSE06-D3(BJ)": 8.7, "rev-vdW-DF2": 8.9, "RPBE": 8.9, "ωB97M-V": 8.1}, "spread_in_decades": 0.8}]}]}, "states": {"about": "All of these are r²SCAN+rVV10's, unless a key names another method. An atom's number is its place in the cell, and a bonded neighbour is any atom within about 1.3 times the sum of the covalent radii, which at a saddle can be a mere contact. Energies count from the surface before the step, with any arriving gas far away. An imaginary wavenumber is from DFT's curvature along a direction that the optimiser's model gave, so its size is a lower limit. Stiff vibrations are the harmonic ones above 1300 cm⁻¹, of the atoms around the reacting bonds alone. A slab's gap and edges are those of the whole thin slab at its k-points, surface states and underside included, so they aren't the material's own. Those points omit Γ, so they can overstate even the slab's gap, and serve only to compare states. Where a molecule has no bound empty level, its LUMO is a state of its box. The dipole is the whole cell's, and is positive where its positive end is on top.", "in_order": [{"state": "the surface before the step", "is": "a minimum", "bonded_neighbours_Å": {"Ga4": "As13 2.40, As17 2.40, As14 2.49", "As13": "Ga4 2.40, Ga3 2.40, Ga25 2.50"}, "bader_charges_e": {"Ga4": 0.63, "As13": -0.56}, "gap_eV": {"r²SCAN+rVV10": 1.33, "HSE06-D3(BJ)": 1.68}, "band_edges_from_the_vacuum_eV": {"r²SCAN+rVV10": {"highest_filled": -4.57, "lowest_empty": -3.23}, "HSE06-D3(BJ)": {"highest_filled": -4.68, "lowest_empty": -2.99}}, "dipole_e_Å": 0.04}, {"state": "the arriving gas", "is": "a molecule of SiH₄", "lengths_Å": {"Si103–H104": 1.48}, "stiff_vibrations_per_cm": [2237, 2242, 2243, 2244], "bonded_neighbours_Å": {"Si103": "H106 1.48, H105 1.48, H104 1.48, H107 1.48", "H104": "Si103 1.48"}, "bader_charges_e": {"Si103": 2.77, "H104": -0.69}, "homo_lumo_gap_eV": {"r²SCAN+rVV10": 8.81, "HSE06-D3(BJ)": 9.0}}, {"state": "the adsorbed complex", "is": "a minimum off the path, the lowest that was found with the gas whole, which may lie at another site", "energy_eV": -0.23, "lengths_Å": {"Si103–H104": 1.49, "H104–Ga4": 2.37, "Si103–Ga4": 3.54}, "stiff_vibrations_per_cm": [2136, 2230, 2241, 2246], "bonded_neighbours_Å": {"Ga4": "As13 2.40, As17 2.40, As14 2.50", "Si103": "H107 1.48, H105 1.48, H106 1.48, H104 1.49", "H104": "Si103 1.49"}, "bader_charges_e": {"Ga4": 0.66, "Si103": 2.76, "H104": -0.7, "sum over the atoms from the gas": 0.0}, "gap_eV": {"r²SCAN+rVV10": 1.35, "HSE06-D3(BJ)": 1.7}, "dipole_e_Å": 0.16}, {"state": "the path's start", "is": "a minimum", "energy_eV": 0.66, "lengths_Å": {"Si103–As13": 2.4, "H104–Ga4": 1.74, "Si103–H104": 1.73}, "other_bonds_since_the_reactants": "Ga3–Si103, Ga3–H106 and Ga4–Si103 formed"}, {"state": "the saddle", "is": "a saddle", "energy_eV": 0.7, "lengths_Å": {"Si103–As13": 2.37, "H104–Ga4": 1.62, "Si103–H104": 2.17}, "angles_deg": {"H104–Si103–As13": 86, "Si103–H104–Ga4": 95}, "imaginary_wavenumber_per_cm": 87, "stiff_vibrations_per_cm": [1683, 1741, 2183, 2239], "bonded_neighbours_Å": {"Ga4": "H104 1.62, As17 2.43, As14 2.46, As13 2.56, Si103 2.80", "As13": "Si103 2.37, Ga3 2.52, Ga4 2.56, Ga25 2.59", "Si103": "H105 1.48, H107 1.48, H106 1.58, As13 2.37, Ga3 2.66, Ga4 2.80", "H104": "Ga4 1.62"}, "bader_charges_e": {"Ga4": 0.78, "As13": -0.87, "Si103": 2.37, "H104": -0.44, "sum over the atoms from the gas": -0.07}, "gap_eV": {"r²SCAN+rVV10": 1.31, "HSE06-D3(BJ)": 1.66}, "dipole_e_Å": 0.0, "other_bonds_since_the_reactants": "Ga3–Si103 and Ga3–H106 formed"}, {"state": "the path's end", "is": "a minimum", "energy_eV": 0.03, "lengths_Å": {"Si103–As13": 2.36, "H104–Ga4": 1.56, "Si103–H104": 3.43}, "stiff_vibrations_per_cm": [1909, 2197, 2207, 2248], "bonded_neighbours_Å": {"Ga4": "H104 1.56, As17 2.43, As13 2.49, As14 2.52", "As13": "Si103 2.36, Ga3 2.42, Ga4 2.49, Ga25 2.54", "Si103": "H105 1.48, H106 1.48, H107 1.49, As13 2.36", "H104": "Ga4 1.56"}, "bader_charges_e": {"Ga4": 0.84, "As13": -0.97, "Si103": 2.52, "H104": -0.37, "sum over the atoms from the gas": 0.09}, "gap_eV": {"r²SCAN+rVV10": 1.32, "HSE06-D3(BJ)": 1.68}, "dipole_e_Å": -0.07}]}, "structures": {"about": "Positions in Å of the reacting groups and the atoms that hold them, with the vacuum along +z. The slab is periodic in its plane, so two bonded atoms may be printed a cell apart. The minima and saddles are r²SCAN+rVV10's.", "the path's start": "Ga3 12.72 2.02 17.66; Ga4 9.22 4.05 17.68; As13 10.23 1.75 17.34; As14 6.81 3.95 17.28; As17 10.21 6.24 17.39; Ga25 10.41 2.06 14.82; Si103 10.85 2.80 19.41; H104 9.39 3.73 19.38; H105 10.38 2.01 20.56; H106 12.36 2.01 19.38; H107 11.57 4.08 19.65", "the saddle": "Ga3 12.73 2.02 17.49; Ga4 9.19 4.07 17.89; As13 10.22 1.77 17.39; As14 6.82 3.96 17.26; As17 10.20 6.23 17.40; Ga25 10.41 2.06 14.83; Si103 11.03 2.63 19.45; H104 9.22 3.82 19.49; H105 10.36 1.96 20.58; H106 12.44 1.92 19.44; H107 11.52 4.01 19.68", "the path's end": "Ga3 12.80 2.22 17.46; Ga4 9.30 4.22 18.16; As13 10.38 2.11 17.40; As14 6.93 4.05 17.30; As17 10.24 6.33 17.41; Ga25 10.33 1.91 14.87; Si103 10.33 0.88 19.41; H104 9.16 4.09 19.71; H105 9.06 0.18 19.70; H106 11.50 -0.02 19.54; H107 10.51 1.98 20.40"}, "notes_on_the_results": {"doubts": ["The path's start lies 0.89 eV above the adsorbed complex. No path up to it was converged, so a higher saddle may lie there. Or a much easier way may start from that complex."]}, "run_times": ["relaxations with the learned potential PET-MAD and D3(BJ) (102 atoms): 23 s on 8 vCPUs (AMD EPYC).", "search for the step's paths with the learned potential PET-MAD and D3(BJ) (107 atoms): 797 s on 16 vCPUs (AMD EPYC).", "r²SCAN+rVV10 relaxation in our DFT code, with the learned potential PET-MAD choosing the steps, 4 runs (102 to 107 atoms): 111 to 271 s each on 16 vCPUs (AMD EPYC, AMD EPYC 9755).", "r²SCAN+rVV10 single point in our DFT code, with a search for lower electronic states, 7 runs (102 to 107 atoms): 306 to 1,102 s each on 16 vCPUs (AMD EPYC, AMD EPYC 9755, Intel Xeon, Intel Xeon Platinum 8488C).", "r²SCAN+rVV10 relaxation of a molecule in our DFT code, with the learned potential PET-MAD choosing the steps (5 atoms): 19 s on 8 vCPUs (AMD EPYC).", "r²SCAN+rVV10 single point of a molecule in our DFT code, with a search for lower electronic states (5 atoms): 20 s on 8 vCPUs (AMD EPYC).", "r²SCAN+rVV10 search for saddles and their ends in our DFT code, with the learned potential PET-MAD choosing the steps (107 atoms): 2,401 s on 16 vCPUs (Intel Xeon).", "search for the lowest product with the learned potential PET-MAD and D3(BJ) (107 atoms): 176 s on 16 vCPUs (Intel Xeon).", "rev-vdW-DF2 single point in our DFT code, with a search for lower electronic states, 2 runs (102 to 107 atoms): 374 to 386 s each on 16 vCPUs (AMD EPYC 9755, Intel Xeon).", "RPBE single point in our DFT code, with a search for lower electronic states, 2 runs (102 to 107 atoms): 193 to 469 s each on 16 vCPUs (AMD EPYC, AMD EPYC 9755).", "HSE06-D3(BJ) single point in our DFT code, with a search for lower electronic states (107 atoms): 40 s on one H100.", "ωB97M-V single point in our DFT code, with a search for lower electronic states (107 atoms): 125 s on one H100.", "rev-vdW-DF2 single point of a molecule in our DFT code, with a search for lower electronic states (5 atoms): 10 s on 8 vCPUs (AMD EPYC).", "RPBE single point of a molecule in our DFT code, with a search for lower electronic states (5 atoms): 6 s on 8 vCPUs (AMD EPYC).", "HSE06-D3(BJ) single point of a molecule in our DFT code, with a search for lower electronic states (5 atoms): 15 s on 8 vCPUs (AMD EPYC).", "ωB97M-V single point of a molecule in our DFT code, with a search for lower electronic states (5 atoms): 37 s on 8 vCPUs (AMD EPYC).", "HSE06-D3(BJ) single point in our DFT code, with a search for lower electronic states (102 atoms): 1,688 s on 32 vCPUs (AMD EPYC 9755).", "ωB97M-V single point in our DFT code, with a search for lower electronic states (102 atoms): 7,367 s on 32 vCPUs (AMD EPYC 9755).", "rev-vdW-DF2 single points on 3 structures in our DFT code, with a search for lower electronic states (107 atoms): 941 s on 16 vCPUs (AMD EPYC).", "RPBE single points on 3 structures in our DFT code, with a search for lower electronic states (107 atoms): 987 s on 16 vCPUs (Intel Xeon).", "HSE06-D3(BJ) single points on 3 structures in our DFT code, with a search for lower electronic states (107 atoms): 4,989 s on 32 vCPUs (AMD EPYC 9755).", "ωB97M-V single points on 3 structures in our DFT code, with a search for lower electronic states (107 atoms): 14,769 s on 32 vCPUs (Intel Xeon).", "r²SCAN+rVV10 force constants by finite differences in our DFT code, 4 runs (102 to 107 atoms): 2,352 to 5,674 s each on 16 vCPUs (AMD EPYC 9755, Intel Xeon).", "r²SCAN+rVV10 force constants by finite differences in our DFT code (5 atoms): 48 s on 8 vCPUs (AMD EPYC)."]}